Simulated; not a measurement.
{"formula": "Ba2Ni2ClF7", "space_group": "P2_1/m", "property": "magnetic ordering temperature, exchange couplings and magnons", "method": {"name": "r²SCAN+U (U = 2.4 eV on Ni) fit to collinear orders' energies, with a classical Monte Carlo", "program": "The DFT code and UppASD 6.0.2", "known_error": "On oxides and fluorides with a U it was mostly too low, and came within a quarter of the measured ordering temperature for 7 of 9 in our first test but only 1 of 11 in a second, where it gave 0.1 to 2 times the measured one, and it was far too high for a ferromagnetic iodide."}, "notes": ["These values belong to the calculated collinear order, which may well not be the real one, and another order would have others.", "The couplings are from the energies of collinear orders, with the relaxed crystal held. 13 runs were made, in cells of up to 48 atoms. The k-meshes have 12 to 24 points.", "The model leaves out anisotropy, which can hold a collinear order against a small gain.", "The Curie–Weiss temperature is much rougher than an ordering temperature, and can have the wrong sign where couplings compete.", "A coupling's neighbours are the number of such pairs that an atom of its first site has, on average.", "With the same couplings, quantum spins S would have mean-field and Curie–Weiss temperatures (S + 1)/S times as large as these classical ones.", "With a U the couplings and magnons may still be too strong. Classical spins order too low, which can hide that in the temperature.", "An element's sites are numbered as they come in the structure.", "The remaining notes are on the crystal's structure and ground state.", "In our tests on five chlorides and bromides, the gap in r²SCAN with a U was up to 1.5 eV too narrow. We have tested no fluoride, whose gap may be several eV too narrow.", "r²SCAN+U can choose the wrong magnetic order, or give one to a crystal that really has none."], "caution": "Some of these results are doubtful; see the notes after them.", "values": {"mean_field_temperature_K": 153, "curie_weiss_temperature_K": -156, "model_keeps_the_order": false, "magnon_bandwidth_meV": null, "mean_spins_with_what_they_induce_μB": {"Ni1": 2.0, "Ni2": 2.0}, "chief_couplings": [{"pair": "Ni1–Ni2", "distance_Å": 3.9, "neighbours": 1, "spins": "opposed", "J_meV": -10.2}, {"pair": "Ni1–Ni2", "distance_Å": 3.9, "neighbours": 2, "spins": "opposed", "J_meV": -8.7}, {"pair": "Ni1–Ni2", "distance_Å": 4.91, "neighbours": 1, "spins": "opposed", "J_meV": -12.2}, {"pair": "Ni1–Ni1", "distance_Å": 5.51, "neighbours": 2, "spins": "parallel", "J_meV": -0.12}, {"pair": "Ni1–Ni1", "distance_Å": 5.79, "neighbours": 2, "spins": "parallel", "J_meV": -0.34}, {"pair": "Ni2–Ni2", "distance_Å": 5.69, "neighbours": 2, "spins": "parallel", "J_meV": -0.15}]}, "structure": {"cell": {"a": 7.619, "b": 5.788, "c": 8.814, "beta": 106.7}, "sites": [["Ba", "2e", 0.169, 0.25, 0.4113], ["Ba", "2e", 0.2065, 0.25, 0.9284], ["Ni", "2e", 0.6737, 0.25, 0.2665], ["Ni", "2e", 0.685, 0.25, 0.826], ["Cl", "2e", 0.6213, 0.25, 0.5321], ["F", "2e", 0.7464, 0.25, 0.0644], ["F", "4f", 0.127, 0.5094, 0.1579], ["F", "4f", 0.1398, 0.5037, 0.6558], ["F", "4f", 0.4938, 0.4978, 0.1738]], "relaxed_in": "r²SCAN+U (U = 2.4 eV on Ni)", "starting_structure": "a measured one from the Crystallography Open Database"}, "ground_state": {"method": "r²SCAN+U", "program": "dft", "energy_above_hull_meV_per_atom": 0, "magnetic_order": "ferrimagnetic"}, "notes_on_the_results": {"notes": ["They are fitted to E = −Σ J e·e over pairs of unit vectors, so a positive J favours parallel spins. There are 7 couplings, out to 5.8 Å, which take in those of longer bonds. Of the couplings, 1 is too small to tell from none, and taken as none. The fit has no separate term for one bond within that reach, at 5.79 Å, so its coupling is either missing or taken in by others. The fit misses the energies by 0.05 meV per spin, where those energies span 40 meV per spin.", "All of one atom's couplings add up to: Ni1 +38.9, Ni2 +39.5 meV. In such a sum each counts as positive where it favours this order. In the model, parallel spins lie 40 meV per spin above this order, with the structure held.", "Cooled in UppASD, the model ends in another collinear order, 0.15 meV per spin below this order. That gain is 0.7% of the cooled state's energy. In that state the Ni2–Ni2 pairs at 5.69 Å that are parallel in this order have a mean cosine of −1.00.", "In a classical Monte Carlo (UppASD) the cooled state orders at 72 K, against 153 K in mean field. That state isn't the collinear order that was calculated, but is nearly level with it and has no net moment either, so its temperatures are taken for the crystal's. In one direction its order has next to no stiffness, since its layers or chains are hardly coupled or since couplings cancel, and a lone layer or chain of such spins never quite orders. So the Monte Carlo's figure is only an estimate: the temperature at which the order spreads across the finite sample that was simulated, or across one of its layers. Whether and where the real crystal orders would depend on its anisotropy and on quantum fluctuations, which are left out.", "The remaining notes are on the crystal's structure and ground state.", "Its opposed Ni moments are equal, as in an antiferromagnet, and it counts as ferrimagnetic only because no symmetry relates their sites."]}, "run_times": {"this_property": ["r²SCAN+U single point, 5 runs (24 atoms, 24 k-points, spin-polarised): 28 to 38 s each on 4 vCPUs (AMD EPYC), summing to 2.8 min.", "r²SCAN+U single point, 8 runs (48 atoms, spin-polarised): from 17 s (12 k-points) to 24 s (16 k-points) on 16 vCPUs (AMD EPYC), summing to 2.6 min.", "UppASD, classical Heisenberg Monte Carlo temperature scan with the model's ground state (4 spins and 14 couplings per cell, supercells of some thousands of spins): 35 s on 16 vCPUs (Intel Xeon).", "Together these used 62 vCPU-minutes."]}}